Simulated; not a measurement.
{"title": "On ScF₃(100) at its fivefold site, one Sc atom takes 1 CH₃ in exchange for the surface's halide", "sort": "ligand exchange", "process": "A model of a step in thermal atomic layer etching. Materials and reagents are varied systematically, so this pair needn't be a known or workable etch.", "surface": "ScF₃(100) at its fivefold site. The reacting atom is one of the top Sc atoms, chosen for its low coordination. It starts with 5 F as neighbours, of which no F is terminal.", "notation": "Each energy is that of its equation's right side less the left, so it's negative where energy is released. What isn't in square brackets is a gas.", "series": [{"series": "On fluorides and fluorinated surfaces, a metal atom takes 1 CH₃ in exchange for the surface's halide", "what_changes": "the surface", "here": "ScF₃(100) at its fivefold site"}, {"series": "On ScF₃(100) at its fivefold site, one Sc atom takes 1 of an anionic ligand in exchange for the surface's halide", "what_changes": "the ligand", "here": "CH₃"}, {"series": "On ScF₃(100) at its fivefold site, one Sc atom takes one CH₃ after another", "what_changes": "their number", "here": 1}], "method": {"slab": "The slab was cut from the crystal, at r²SCAN+rVV10's lattice, as a stoichiometric and nonpolar one whose ending the learned potential PET-MAD chose. Both its sides were relaxed in r²SCAN+rVV10 before its lowest atoms were held. For this record DFT relaxed all but the 35 held atoms of the slab's 120 (Sc₃₀F₉₀), in a periodic cell of 12.72 by 12.72 Å at 90° (1.62 nm²) that is 32.5 Å high.", "dft": "Plane-wave PAW DFT in our DFT code, with a cutoff of 570 eV (around which the plane waves fade out), the Γ point alone, Gaussian smearing of 0.02 eV and a dipole correction. Each gas is one molecule in a box, at the same cutoff. Structures were converged on r²SCAN+rVV10's own forces, to 0.03 eV/Å unless a doubt says otherwise, by our optimiser, in which a learned potential only chooses the next point. Each energy is then a single point with a search for lower electronic states, magnetic ones included. The values in HSE06-D3(BJ), rev-vdW-DF2, RPBE and ωB97M-V are such single points on r²SCAN+rVV10's structures, and not those methods' own minima or saddles. RPBE has no dispersion term, so can put a state that dispersion binds, as it does a large adsorbed molecule, far too high.", "search": "Each changed surface was searched with the potential PET-MAD-S 1.6, learned from r²SCAN without spin, with D3(BJ) added, in 144 to 528 relaxations from random starts, short hot dynamics, ligands placed anew and hops of anions. Only forms in which every ligand is whole and bonded to the reacting atom, and no other metal atom has moved by over 1.6 Å, were counted. Those counts include a deeper search, from new starts and with more moves of anions, for the surface without its Sc atom and 3 F. The vacancy was also searched without the limit on moves. More starts were then made from these states' forms and their relatives' (with other ligands, or more or fewer, on this slab or a like one), and most were first relaxed and ranked with a second learned potential. Such a start led DFT to the given form of [the surface with 1 CH₃ on its Sc atom and 1 F fewer], [the surface without its Sc atom and 3 F] and [the surface without its Sc atom and 3 F, with its other metal atoms free to change sites]. This record's counts and times leave out that ranking, and the starts that weren't kept. Molecules' shapes and spins were searched with the learned potential OrbMol-v2. DFT relaxed the lowest one or few of each, and its own lowest is given. A lower form may exist.", "crystal": "The bulk crystal is ScF₃ in the space group Pm-3m, relaxed in r²SCAN+rVV10, with a 5×5×5 mesh of k-points."}, "known_errors": ["This sort missed our check against the temperatures at which chlorosilanes and TiCl₄ begin to etch fluoride powders, which tests only an order. Over 17 cases, the energy of an atom's whole removal from one flat face in r²SCAN+rVV10 put 28 of 38 like pairs (74%) in the measured order, where the mark was 75% and chance gives 50%. Those cases rest on seven slabs, and no other ligand or sort of surface was tested.", "A search with twice the effort and another seed led DFT to a form of one of the changed surfaces over 0.1 eV lower in 11 of 46 repeated cases (by up to 1.33 eV). Those repeats were made without any deeper search. On halides, slabs with 1.5 to 2.1 times the atoms changed 12 cases' energies by 0.076 eV on average (2.1% of their mean size), and by at most 0.22. VASP, on the same structures and where it found the same total moments, changed 26 cases' energies by 0.035 eV on average (1.3% of their mean size), and by at most 0.18. A finer k-mesh changed 24 cases' energies by 0.007 eV on average (0.2% of their mean size), and by at most 0.08.", "With two or more ligands on the atom, one search alone can miss a far lower form. ", "Molecules and crystals passed our check of the changes between like cases, against measured or tabulated enthalpies, which include the vibrations that these energies lack. r²SCAN+rVV10's mean errors, with their shares of the enthalpies' mean size, were 0.17 eV (5%) for 19 sublimations of halides, 0.10 eV (9%) for 13 gaseous dimers and adducts, 0.31 eV (33%) for 9 gas reactions that each exchange two to four F for Cl (half of it from InF₃ alone) and 0.33 eV (35%) for 4 reactions that form gaseous acetylacetonates. In the first two groups its values mostly lie above the enthalpies. On r²SCAN+rVV10's structures the four shares were 4, 8, 50 and 52% in HSE06-D3(BJ); 11, 10, 39 and 46% in rev-vdW-DF2; 43, 42, 41 and 53% in RPBE; 4, 5, 35 and 24% in ωB97M-V.", "Energies are electronic ones, extrapolated to no smearing, with no zero-point, thermal or entropy terms and no spin–orbit coupling. They hold for this slab and coverage, and the slab's size wasn't varied for this case.", "These are differences between minima. No barrier was calculated, nor any decomposition of the ligands, and each gas is the one written molecule, though some would condense or form larger ones."], "doubts": ["Some of these results are doubtful; see the notes after them."], "values": [{"quantity": "energy to take up the last ligand from its acid", "definition": "[the starting surface] + CH₄ → [the surface with 1 CH₃ on its Sc atom and 1 F fewer] + HF", "eV": {"r²SCAN+rVV10": 2.8, "HSE06-D3(BJ)": 2.96, "rev-vdW-DF2": 2.93, "RPBE": 3.5, "ωB97M-V": 2.74}, "agreement": "The 4 methods with dispersion agree on the sign, and span 0.22 eV, or 8% of r²SCAN+rVV10's value. RPBE, without dispersion, has the same sign as r²SCAN+rVV10."}, {"quantity": "energy for the atom to leave with its ligands", "definition": "[the surface with 1 CH₃ on its Sc atom and 1 F fewer] → [the surface without its Sc atom and 3 F] + ScF₂(CH₃)", "eV": {"r²SCAN+rVV10": 4.9, "HSE06-D3(BJ)": 5.09, "rev-vdW-DF2": 4.47, "RPBE": 3.65, "ωB97M-V": 4.91}, "agreement": "The 4 methods with dispersion agree on the sign, and span 0.62 eV, or 13% of r²SCAN+rVV10's value. RPBE, without dispersion, has the same sign as r²SCAN+rVV10."}, {"quantity": "energy for the atom to leave as its plain halide", "definition": "[the starting surface] → [the surface without its Sc atom and 3 F] + ScF₃", "eV": {"r²SCAN+rVV10": 5.04, "HSE06-D3(BJ)": 5.53, "rev-vdW-DF2": 4.78, "RPBE": 4.57, "ωB97M-V": 5.09}, "agreement": "The 4 methods with dispersion agree on the sign, and span 0.75 eV, or 15% of r²SCAN+rVV10's value. RPBE, without dispersion, has the same sign as r²SCAN+rVV10."}, {"quantity": "energy of the whole removal from this site", "definition": "[the starting surface] + CH₄ → [the surface without its Sc atom and 3 F] + ScF₂(CH₃) + HF", "eV": {"r²SCAN+rVV10": 7.7, "HSE06-D3(BJ)": 8.06, "rev-vdW-DF2": 7.4, "RPBE": 7.14, "ωB97M-V": 7.65}, "agreement": "The 4 methods with dispersion agree on the sign, and span 0.66 eV, or 9% of r²SCAN+rVV10's value. RPBE, without dispersion, has the same sign as r²SCAN+rVV10."}, {"quantity": "energy of the vacancy's healing", "definition": "[the surface without its Sc atom and 3 F] → [the surface without its Sc atom and 3 F, with its other metal atoms free to change sites]", "eV": {"r²SCAN+rVV10": -0.47, "HSE06-D3(BJ)": -0.46, "rev-vdW-DF2": -0.44, "ωB97M-V": -0.5}}, {"quantity": "energy of the whole removal from the bulk crystal", "definition": "[one Sc atom's share of the bulk crystal] + CH₄ → ScF₂(CH₃) + HF", "eV": {"r²SCAN+rVV10": 6.42, "HSE06-D3(BJ)": 6.23, "rev-vdW-DF2": 5.89, "RPBE": 5.05, "ωB97M-V": 6.35}, "agreement": "The 4 methods with dispersion agree on the sign, and span 0.53 eV, or 8% of r²SCAN+rVV10's value. RPBE, without dispersion, has the same sign as r²SCAN+rVV10."}, {"quantity": "energy to take up the last ligand from another reagent", "definition": "[the starting surface] + Al(CH₃)₃ → [the surface with 1 CH₃ on its Sc atom and 1 F fewer] + AlF(CH₃)₂", "eV": {"r²SCAN+rVV10": 0.63, "HSE06-D3(BJ)": 0.92, "rev-vdW-DF2": 0.83, "ωB97M-V": 0.63}}, {"quantity": "energy of the whole removal from this site by that reagent", "definition": "[the starting surface] + Al(CH₃)₃ → [the surface without its Sc atom and 3 F] + ScF₂(CH₃) + AlF(CH₃)₂", "eV": {"r²SCAN+rVV10": 5.53, "HSE06-D3(BJ)": 6.02, "rev-vdW-DF2": 5.3, "RPBE": 5.08, "ωB97M-V": 5.54}, "agreement": "The 4 methods with dispersion agree on the sign, and span 0.72 eV, or 13% of r²SCAN+rVV10's value. RPBE, without dispersion, has the same sign as r²SCAN+rVV10."}], "notes": ["In the search for the surface with 1 CH₃ on its Sc atom and 1 F fewer, the learned potential met a form 0.25 eV below the given one, in which a ligand was no longer bonded to the reacting atom, and which DFT didn't calculate. That form was passed over, so the state may be metastable.", "The energies of leaving and removal are to the vacancy at the atom's own site. Adding the energy of healing gives them once its neighbours have moved. The healed form includes a wider rearrangement of the slab."], "states": {"about": "All of these are r²SCAN+rVV10's, unless a key names another method. An atom's number is its place in the cell, and a bonded neighbour is any atom within about 1.3 times the sum of the covalent radii. A slab's gap and edges are those of the whole thin slab at its k-points, surface states and underside included, so they aren't the material's own. Where a molecule has no bound empty level, its LUMO is a state of its box. The dipole is the whole cell's, and is positive where its positive end is on top. Numbers differ from state to state. Positions are those of the reacting atom, its ligands and their bonded neighbours, or of the atoms around a vacancy, with the vacuum along +z.", "each": [{"state": "the starting surface", "formula": "Sc₃₀F₉₀", "bonded_neighbours_Å": {"Sc23": "F70 1.92, F97 1.98, F98 1.99, F99 1.99, F92 1.99"}, "bonds_that_tie_it_to_the_surface_Å": {"Sc23": [1.92, 1.98, 1.99, 1.99, 1.99]}, "bader_charges_e": {"Sc23": 2.27}, "gap_eV": {"r²SCAN+rVV10": 5.96, "HSE06-D3(BJ)": 7.66}, "band_edges_from_the_vacuum_eV": {"r²SCAN+rVV10": {"highest_filled": -10.08, "lowest_empty": -4.12}, "HSE06-D3(BJ)": {"highest_filled": -11.18, "lowest_empty": -3.52}}, "dipole_e_Å": 0.01, "positions_Å": "Sc23 8.91 1.27 15.91; F70 8.82 1.41 13.99; F92 10.78 0.63 16.08; F97 9.55 3.12 16.28; F98 7.06 1.87 16.30; F99 8.31 -0.61 16.11"}, {"state": "the surface with 1 CH₃ on its Sc atom and 1 F fewer", "formula": "Sc₃₀CH₃F₈₉", "other_starts_relaxed_by_dft_lie_higher_by_eV": [0.07, 0.5, 0.83], "bonded_neighbours_Å": {"Sc23": "F70 2.00, F92 2.01, F97 2.01, F111 2.12, F98 2.18, C120 2.38"}, "bonds_that_tie_it_to_the_surface_Å": {"Sc23": [2.0, 2.01, 2.01, 2.12, 2.18]}, "ligands'_bonds_to_metal_atoms_Å": ["CH₃: C120–Sc22 2.65, C120–Sc23 2.38"], "rise_from_its_starting_place_Å": -0.03, "bader_charges_e": {"Sc23": 2.21, "C120": -0.58, "sum over the ligands": -0.58}, "gap_eV": {"r²SCAN+rVV10": 3.28, "HSE06-D3(BJ)": 4.51}, "band_edges_from_the_vacuum_eV": {"r²SCAN+rVV10": {"highest_filled": -6.67, "lowest_empty": -3.38}, "HSE06-D3(BJ)": {"highest_filled": -7.25, "lowest_empty": -2.73}}, "dipole_e_Å": 0.69, "positions_Å": "Sc22 10.27 5.43 16.04; Sc23 8.69 0.80 15.87; F70 8.87 1.46 14.00; F92 10.61 0.19 15.94; F97 6.83 1.54 16.11; F98 8.02 -0.91 14.71; F111 8.19 -0.85 17.11; C120 9.40 2.98 16.53; H121 9.26 3.17 17.59; H122 8.70 3.47 15.86; H123 10.43 2.90 16.18"}, {"state": "CH₄", "formula": "CH₄", "bonded_neighbours_Å": {"H1": "C2 1.09"}, "bader_charges_e": {"H1": -0.01, "C2": 0.02}}, {"state": "HF", "formula": "HF", "bonded_neighbours_Å": {"H1": "F2 0.92"}, "bader_charges_e": {"H1": 0.72, "F2": -0.72}}, {"state": "the surface without its Sc atom and 3 F", "formula": "Sc₂₉F₈₇", "other_starts_relaxed_by_dft_lie_higher_by_eV": [0.4, 0.5, 0.62, 0.79], "bonded_neighbours_Å": {"Sc13": "F39 1.91, F69 2.00, F68 2.00, F70 2.00, F61 2.01", "Sc25": "F100 1.99, F109 2.03, F77 2.04, F90 2.04, F99 2.08, F101 2.21", "Sc23": "F97 2.00, F108 2.01, F95 2.02, F71 2.03, F92 2.11, F96 2.16", "Sc24": "F74 1.98, F98 2.00, F94 2.00, F108 2.13, F97 2.13, F99 2.14", "Sc28": "F86 2.00, F105 2.01, F106 2.03, F89 2.04, F109 2.11, F100 2.14", "F95": "Sc23 2.02, Sc22 2.11", "F90": "Sc25 2.04, Sc29 2.09"}, "gap_eV": {"r²SCAN+rVV10": 5.6, "HSE06-D3(BJ)": 7.32}, "dipole_e_Å": 0.18, "positions_Å": "Sc13 8.92 1.25 11.89; Sc23 7.74 -3.77 15.88; Sc24 6.18 -6.68 15.83; Sc25 3.96 2.60 15.89; Sc28 1.01 4.07 15.81; F90 2.55 1.25 15.30; F95 9.05 -5.18 15.27"}, {"state": "ScF₂(CH₃)", "formula": "ScCH₃F₂", "bonded_neighbours_Å": {"Sc1": "F3 1.85, F2 1.85, C4 2.18"}, "bader_charges_e": {"Sc1": 2.07, "F2": -0.73, "F3": -0.73, "C4": -0.56}, "homo_lumo_gap_eV": {"r²SCAN+rVV10": 3.52, "HSE06-D3(BJ)": 4.41}, "positions_Å": "Sc1 8.36 8.84 8.08; F2 9.25 9.85 9.34; F3 8.45 9.16 6.26; C4 7.59 6.90 8.70; H5 6.77 6.55 8.08; H6 8.38 6.14 8.62; H7 7.26 6.88 9.75"}, {"state": "ScF₃", "formula": "ScF₃", "bonded_neighbours_Å": {"Sc1": "F3 1.84, F4 1.84, F2 1.84"}, "bader_charges_e": {"Sc1": 2.16, "F4": -0.72}}, {"state": "the surface without its Sc atom and 3 F, with its other metal atoms free to change sites", "formula": "Sc₂₉F₈₇", "other_starts_relaxed_by_dft_lie_higher_by_eV": [0.77, 0.79, 0.99, 1.0, 1.0, 1.1, 1.26], "bonded_neighbours_Å": {"Sc29": "F69 1.92, F96 1.96, F97 2.02, F91 2.02, F95 2.12", "F95": "Sc22 2.11, Sc29 2.12", "F69": "Sc29 1.92, Sc13 2.10", "F97": "Sc29 2.02, Sc23 2.17", "F96": "Sc29 1.96, Sc25 2.12", "F91": "Sc29 2.02, Sc26 2.12", "Sc26": "F81 1.95, F103 2.03, F104 2.04, F98 2.08, F109 2.09, F91 2.12", "Sc21": "F63 1.96, F105 2.04, F93 2.07, F107 2.10, F108 2.10, F92 2.10"}, "gap_eV": {"r²SCAN+rVV10": 5.53, "HSE06-D3(BJ)": 7.13}, "dipole_e_Å": 1.14}, {"state": "Al(CH₃)₃", "formula": "AlC₃H₉", "bonded_neighbours_Å": {"Al1": "C2 1.95, C10 1.95, C6 1.95"}, "bader_charges_e": {"Al1": 2.35, "C10": -0.75}}, {"state": "AlF(CH₃)₂", "formula": "AlC₂H₆F", "bonded_neighbours_Å": {"Al1": "F2 1.66, C3 1.94, C7 1.94"}, "bader_charges_e": {"Al1": 2.41, "F2": -0.89, "C7": -0.77}}]}, "notes_on_the_results": {"doubts": ["In the surface without its Sc atom and 3 F, 3 atoms that lay over 6 Å from the site have moved by over 0.9 Å, so its energy includes a wider rearrangement, and may depend on the cell.", "Against the bulk crystal the vacancy costs 1.28 eV in r²SCAN+rVV10 but 1.83 in HSE06-D3(BJ), so its form may be peculiar to the former."]}, "run_times": ["r²SCAN+rVV10 relaxation in our DFT code, with the learned potential PET-MAD choosing the steps, 19 runs (116 to 123 atoms): 44 to 368 s each on 16 vCPUs (AMD EPYC, AMD EPYC 9755, Intel Xeon).", "r²SCAN+rVV10 single point in our DFT code, with a search for lower electronic states, 19 runs (116 to 123 atoms): 87 to 324 s each on 16 vCPUs (AMD EPYC, AMD EPYC 9755, Intel Xeon).", "search for low forms with the learned potential PET-MAD and D3(BJ), 3 runs (116 to 123 atoms): 1,064 to 2,608 s each on 16 vCPUs (AMD EPYC, Intel Xeon).", "search for low forms with the learned potential PET-MAD and D3(BJ), 3 runs (116 to 120 atoms): 1,536 to 3,007 s each on 32 vCPUs (AMD EPYC).", "rev-vdW-DF2 single point in our DFT code, with a search for lower electronic states, 4 runs (116 to 123 atoms): 55 to 151 s each on 16 vCPUs (AMD EPYC, AMD EPYC 9755).", "RPBE single point in our DFT code, with a search for lower electronic states, 4 runs (116 to 123 atoms): 38 to 135 s each on 16 vCPUs (AMD EPYC, AMD EPYC 9755).", "HSE06-D3(BJ) single point in our DFT code, with a search for lower electronic states, 4 runs (116 to 123 atoms): 18 to 24 s each on one H100.", "ωB97M-V single point in our DFT code, with a search for lower electronic states (120 atoms): 54 s on one H200.", "ωB97M-V single point in our DFT code, with a search for lower electronic states, 3 runs (116 to 123 atoms): 52 to 58 s each on one H100.", "search for a molecule's low forms with the learned potential OrbMol-v2, 6 runs (2 to 13 atoms): 12 to 18 s each on 8 vCPUs (AMD EPYC).", "r²SCAN+rVV10 relaxation of a molecule in our DFT code, with the learned potential OrbMol-v2 choosing the steps, 6 runs (2 to 13 atoms): 12 to 43 s each on 16 vCPUs (AMD EPYC, Intel Xeon).", "r²SCAN+rVV10 single point of a molecule in our DFT code, with a search for lower electronic states, 6 runs (2 to 13 atoms): 32 to 248 s each on 8 vCPUs (AMD EPYC, Intel Xeon).", "rev-vdW-DF2 single point of a molecule in our DFT code, with a search for lower electronic states, 6 runs (2 to 13 atoms): 18 to 234 s each on 8 vCPUs (AMD EPYC, Intel Xeon).", "RPBE single point of a molecule in our DFT code, with a search for lower electronic states, 6 runs (2 to 13 atoms): 9 to 53 s each on 8 vCPUs (AMD EPYC, Intel Xeon).", "HSE06-D3(BJ) single point of a molecule in our DFT code, with a search for lower electronic states, 6 runs (2 to 13 atoms): 19 to 100 s each on 8 vCPUs (AMD EPYC, Intel Xeon).", "ωB97M-V single point of a molecule in our DFT code, with a search for lower electronic states, 3 runs (2 to 5 atoms): 60 to 72 s each on 8 vCPUs (AMD EPYC).", "a run of our DFT code that needed more memory, 3 runs (7 to 13 atoms): 31 to 216 s each on 8 vCPUs (AMD EPYC, Intel Xeon).", "ωB97M-V single point of a molecule in our DFT code, with a search for lower electronic states (7 atoms): 64 s on 16 vCPUs (AMD EPYC).", "ωB97M-V single point of a molecule in our DFT code, with a search for lower electronic states, 2 runs (10 to 13 atoms): 19 s each on one H200.", "r²SCAN+rVV10 single point of the bulk crystal in our DFT code, with a search for lower electronic states (4 atoms): 5 s on 16 vCPUs (AMD EPYC).", "rev-vdW-DF2 single point of the bulk crystal in our DFT code, with a search for lower electronic states (4 atoms): 4 s on 16 vCPUs (AMD EPYC).", "RPBE single point of the bulk crystal in our DFT code, with a search for lower electronic states (4 atoms): 5 s on 16 vCPUs (AMD EPYC).", "HSE06-D3(BJ) single point of the bulk crystal in our DFT code, with a search for lower electronic states (4 atoms): 13 s on one H200.", "ωB97M-V single point of the bulk crystal in our DFT code, with a search for lower electronic states (4 atoms): 16 s on one H200."]}